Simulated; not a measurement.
{"formula": "CaPd5Si2", "space_group": "Immm", "property": "phonon-limited electrical resistivity", "method": {"name": "Harmonic phonons and their coupling to the electrons by linear response in r²SCAN, without spin–orbit coupling, and then the Boltzmann equation, whose result our own script scales to the converged plasma energy", "program": "dft", "known_error": "In our tests it gave 0.35 to 1.6 times the measured resistivities of 37 compounds, and typically 0.85 times."}, "notes": ["The mesh of phonons stands for a supercell 12 Å wide. The electrons' smearing of 0.4 eV, with which the phonons were calculated, can hide a weak charge-density wave. For the sums over the Fermi surface, the phonons and their coupling were interpolated onto a much denser mesh.", "The resistivity that is given without an axis is the inverse of the conductivity's mean over directions, the mean free path is a mean too, and the plasma energy a root mean square.", "In our tests on 20 superconductors, λ in r²SCAN was typically 1.5 times the value inferred from experiment."], "caution": "Some of these results are doubtful; see the notes after them.", "values": {"resistivity_300K_microohm_cm": 17, "resistivity_by_axis_300K_microohm_cm": {"a": 32, "b": 9.2, "c": 32}, "resistivity_rise_300K_percent_per_K": 0.36, "resistivity_77K_microohm_cm": 3.1, "resistivity_of_8nm_wire_along_best_of_three_axes_300K_microohm_cm": 15, "current_weighted_mean_free_path_300K_nm": 10, "drude_lifetime_300K_fs": 14, "electronic_thermal_conductivity_by_wiedemann_franz_300K_W_per_m_K": 42, "plasma_energy_eV": 4.4, "plasma_energy_by_axis_eV": {"a": 3.3, "b": 6.0, "c": 3.4}, "root_mean_square_fermi_speed_1e6_m_per_s": 0.59, "states_of_both_spins_at_fermi_level_per_eV_per_atom": 0.36, "electron_phonon_coupling_lambda": 0.33, "transport_electron_phonon_coupling": 0.3, "phonon_energy_below_which_half_of_the_transport_coupling_lies_meV": 12, "phonon_energy_below_which_half_of_the_resistivity_at_77K_lies_meV": 10}, "structure": {"cell": {"a": 3.852, "b": 6.939, "c": 9.936}, "sites": [["Ca", "2a", 0, 0, 0], ["Pd", "2d", 0.5, 0, 0.5], ["Pd", "8l", 0, 0.199, 0.3481], ["Si", "4j", 0.5, 0, 0.2613]], "relaxed_in": "r²SCAN", "starting_structure": "a calculated one from the Alexandria database"}, "ground_state": {"method": "r²SCAN", "program": "dft", "energy_above_hull_meV_per_atom": 28, "magnetic_order": "none"}, "notes_on_the_results": {"notes": ["In μΩ cm, the resistivity is 1207 times the transport coupling, λ_tr, over the square of the plasma energy in eV, times 0.95 for how fully 300 K excites the phonons, and times 0.98 for the rest: the current favours the states that scatter least, and the bands change within kT of the Fermi level. The rise with temperature and the value at 77 K are by Ziman's formula, which at 77 K lay 10 to 80% above the full Boltzmann equation in our tests.", "The wire is a square one along b, the best of three directions at right angles, whose walls scatter every electron diffusely. Wires in other directions may differ: in our two tests on cubic metals, they gave up to 7% more in NiAl, and about twice as much in ReO₃.", "The mean free path isn't scaled to the converged plasma energy, and its convergence with the mesh for the Fermi surface wasn't checked. With an eighth of the points on the mesh for the Fermi surface, the resistivity comes out 2% lower, and changes by up to 3% along single directions, and the wire's differs by 2%. The full mesh's density of states is within 3% of the converged one. The phonons' own mesh wasn't refined. At q = (0.5, 0, 0.5) and q = (0.5, 0.5, 0) in the reciprocal axes of the cell that is given, where a distortion would double the primitive cell, the phonons are merely interpolated, so an instability there could be missed."]}, "run_times": {"this_property": ["r²SCAN single point, 2 runs (8 atoms): 4 s (72 k-points) and 18 s (675 k-points) on 4 vCPUs (Intel Xeon).", "r²SCAN relaxation (8 atoms, 288 k-points, 6 steps): 7 s on 16 vCPUs (Intel Xeon).", "r²SCAN DFPT electron–phonon coupling with its ground state, Boltzmann resistivity and Eliashberg equations (8 atoms, 324 k-points, 12-point q-mesh, 6,144-point fine k- and q-mesh): 30 min on 60 vCPUs (Intel Xeon).", "Together these used 30 vCPU-hours."]}}